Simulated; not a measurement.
{"formula": "AgZn2Ga4", "space_group": "P1", "property": "orbital make-up of the electronic states", "method": {"name": "r²SCAN, with Löwdin's projections of the states", "program": "our DFT code", "known_error": "In our tests on 61 crystals, our DFT code and VASP agreed within 0.05 eV on a centre and 1 point on a share nine times in ten, but another choice of orbitals often changes a share by 10 to 60% of itself, and typically moves a centre by 0.1 eV, or by 0.3 for an early metal's d and 0.7 for a metal's p."}, "notes": ["Our DFT code projects the states on free atoms' orbitals, made orthogonal by Löwdin's method, and our own script averages over energy, so counts and shares are approximate.", "A shell's centre is the mean energy of the middle 80% of its filled states, over all its element's atoms, and its marks are the means around their 10% and 90% points. Its count includes its share of the bonds, so a formally empty shell has one too.", "In our tests against measurement (in arXiv:1505.05245 and arXiv:2007.11150), r²SCAN put the d states of Zn and Cd 1.6 to 3.2 eV too high.", "Energies are from the Fermi level, and states are counted down to −12 eV, or −17 for Zn 3d, Ga 4s and Ga 4p. A shell may have gaps between its marks, so its centre is a mean and needn't be a level. Weight in a distant band can pull a mark far out, and the centre too.", "Densities of states are of both spins, and are converged to about 5%, except beside narrow peaks and in dips. Those at the Fermi level are averaged over about 0.1 eV, so beside a steep edge they take in its tail.", "The rest of the states lies in shells that aren't named, such as most elements' outer s, or in no orbital, as between the atoms. Most metals' empty p shells aren't projected on, so their neighbours' counts and shares take in part of that weight."], "structure": {"cell": {"a": 5.895, "b": 6.551, "c": 6.971, "alpha": 77.89, "beta": 68.92, "gamma": 89.08}, "sites": [["Ag", "1a", 0, 0, 0], ["Ag", "1a", 0.344, 0.5092, 0.401], ["Zn", "1a", 0.1912, 0.804, 0.6678], ["Zn", "1a", 0.6734, 0.2362, 0.8549], ["Zn", "1a", 0.7126, 0.2819, 0.2036], ["Zn", "1a", 0.7421, 0.8971, 0.7523], ["Ga", "1a", -0.0095, 0.5946, 0.1893], ["Ga", "1a", 0.0546, 0.1484, 0.3888], ["Ga", "1a", 0.1594, 0.403, 0.8477], ["Ga", "1a", 0.3848, 0.9106, 0.1366], ["Ga", "1a", 0.4375, 0.1475, 0.6198], ["Ga", "1a", 0.4851, 0.5559, 0.9806], ["Ga", "1a", 0.6456, 0.8552, 0.3928], ["Ga", "1a", 0.8656, 0.5749, 0.6007]], "relaxed_in": "r²SCAN", "starting_structure": "a calculated one from the Alexandria database"}, "values": {"filled_shells": {"Ag 4d": {"electrons_per_atom": 9.7, "centre_eV": -5.45, "lower_mark_eV": -6.5, "upper_mark_eV": -4.2}, "Zn 3d": {"electrons_per_atom": 9.9, "centre_eV": -7.82, "lower_mark_eV": -8.3, "upper_mark_eV": -7.3}, "Ga 4s": {"electrons_per_atom": 1.3, "centre_eV": -5.97, "lower_mark_eV": -9.8, "upper_mark_eV": -1.4}, "Ga 4p": {"electrons_per_atom": 2.3, "centre_eV": -3.84, "lower_mark_eV": -8.6, "upper_mark_eV": -0.7}}, "states_at_the_fermi_level_per_eV_per_atom": 0.3, "mean_states_per_eV_per_atom_in_ranges_from_the_fermi_level": {"−1.5 to 0 eV": 0.32, "−0.3 to 0 eV": 0.29, "0 to 0.3 eV": 0.3, "0 to 1.5 eV": 0.31}, "shares_at_the_fermi_level_percent": {"Ga 4p": 60, "Ga 4s": 18, "Ag 4d": 3, "Zn 3d": 1, "the rest": 18}, "states_at_the_fermi_level_per_eV_per_atom_of_its_element": {"Ag 4d": 0.066, "Zn 3d": 0.01, "Ga 4s": 0.095, "Ga 4p": 0.31}}, "ground_state": {"method": "r²SCAN", "program": "our DFT code", "energy_above_hull_meV_per_atom": 104, "magnetic_order": "none"}, "notes_on_the_results": {"notes": ["Within 1.5 eV of the Fermi level the density of states, per eV and atom and averaged over about 0.1 eV, is highest (0.37) at the upper end of that range. Within 1.5 eV of the Fermi level it is lowest (0.29) at +0.70 eV."]}, "run_times": {"this_property": ["Our DFT code, r²SCAN single point with density of states (14 atoms, 252 k-points, 1,452-point k-mesh for the density of states): 3.8 min on 16 vCPUs (Intel Xeon)."]}}